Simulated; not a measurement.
{"formula": "CaCo2F6", "space_group": "P-31m", "property": "refractive index and optical absorption", "method": {"name": "r²SCAN+U by independent particles, moved to HSE06's gap, without excitons, local fields, phonons or spin–orbit coupling", "program": "dft", "known_error": "We have no test on magnets, and in our tests on 54 other crystals with direct gaps over 1.2 eV, it missed the refractive index measured below the gap by 3% on average."}, "notes": ["In a magnet one shift for all transitions is crude, and those within an ion's own shell, which colour many such crystals, are missing.", "The onsets share the error of HSE06's gap. In our tests on 44 magnetic insulators of 3d metals, HSE06 missed the measured gap, mostly an edge of absorption, by 0.7 eV on average, and was usually too wide.", "The remaining notes are on the crystal's structure and ground state.", "In our tests on five chlorides and bromides, the gap in r²SCAN with a U was up to 1.5 eV too narrow. We have tested no fluoride, whose gap may be several eV too narrow.", "r²SCAN+U can choose the wrong magnetic order, or give one to a crystal that really has none."], "caution": "Some of these results are doubtful; see the notes after them.", "values": {"refractive_index_at_long_wavelengths": 1.49, "electronic_permittivity": 2.21, "refractive_index_at_589_nm": 1.5, "refractive_index_at_589_nm_by_polarisation": {"across c": 1.51, "along c": 1.48}, "birefringence_at_long_wavelengths": 0.026, "birefringence_at_589_nm": 0.027, "abbe_number": 77, "onset_of_direct_absorption_at_1_per_μm_eV": 5.15, "onset_above_band_gap_eV": 0.08, "onset_of_direct_absorption_at_10_per_μm_eV": 7.9, "direct_absorption_at_589_nm_per_μm": 0, "efficiency_of_an_ideal_solar_cell_0.5_μm_thick_by_direct_absorption_percent": 0.0}, "structure": {"cell": {"a": 5.313, "c": 4.817}, "sites": [["Ca", "1a", 0, 0, 0], ["Co", "2d", "1/3", "2/3", 0.5], ["F", "6k", 0.3475, 0, 0.2757]], "relaxed_in": "r²SCAN+U (U = 2.3 eV on Co)", "starting_structure": "a calculated one from the Alexandria database"}, "ground_state": {"method": "r²SCAN+U", "program": "dft", "energy_above_hull_meV_per_atom": 26, "magnetic_order": "ferromagnetic", "kind_of_order_is_decided_in_this_method": false}, "notes_on_the_results": {"notes": ["Every transition is moved up by 1.13 eV, which makes the least direct gap 5.07 eV, as in HSE06. That is also its band gap.", "The transition across r²SCAN+U's least direct gap, at Γ, is forbidden or nearly so: its Kane energy 2|p|²/m is under 0.01 eV. No transition at that point up to 3.0 eV higher has a mean Kane energy of 1 eV.", "Some polarisation reaches 1 per μm at 5.13 eV, but from 5.48 to 6.29 eV none does, and only at 6.35 eV do they all. By axis, it is first reached at 5.13 eV across c and 6.35 eV along c. In between, the strongest absorption falls back to 0.00 per μm, at 5.62 eV.", "Up to 12 eV, the mean ε₂, smoothed, has a peak of 2.4 at 9.9 eV.", "A weaker band lies below the main absorption, and the onset at 1 per μm may be either's.", "The remaining notes are on the crystal's structure and ground state.", "The magnetic order is undecided, since the lowest states are too close to rank with confidence.", "The gap depends on the order: in r²SCAN+U and on the same k-points, another state, with opposed spins and no net moment, has a gap that is 0.05 eV wider."]}, "run_times": {"this_property": ["HSE06 single point (9 atoms, 4×4×4 k-mesh, spin-polarised): 12 s on 16 vCPUs (AMD EPYC).", "r²SCAN+U single point with independent-particle optics, 2 runs (9 atoms, 392 k-points, spin-polarised): 41 s (1 k-point for the optics, 31 empty bands) and 7.1 min (42 empty bands) on 4 vCPUs (AMD EPYC).", "Together these used 34 vCPU-minutes."]}}